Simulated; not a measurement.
{"material": "VNi₃ on AlGaAs₂(001)", "family": "metallic compounds on III–V and II–VI semiconductors", "design": {"semiconductor": "AlGaAs2", "face": "(001)", "contact": "VNi3"}, "name": "VNi₃ on AlGaAs₂(001)", "semiconductor": "AlGaAs2", "semiconductor_face": "(001)", "contact": "VNi3", "contact_structure": "relaxed from COD 1537762", "contact_space_group": "I4/mmm", "spin": "none, so any magnetic order is left out", "terminating_element": null, "segregated_element": null, "method": "Periodic cells of alternating semiconductor and contact, each with two interfaces and its own orientation of the contact, which takes the strain. The learned potential PET-MAD chose each cell's endings and arrangement. Our DFT code then relaxed all but the semiconductor's middle in r²SCAN (PAW, 480 eV). A barrier joins r²SCAN's Fermi level to the bulk's HSE06 band edges through the electrostatic potential in that middle, with spin–orbit coupling in the valence edge. It and the interface energy are means of the cell's two interfaces. The interface energy is against the bulk semiconductor and the strained contact, whose strain energy is the learned potential's, at the chemical potentials given, which are in the middle of any range that is left free, and against the pure element for any added atoms. That with no reservoir has each cell at the potentials that favour it least, of those that the two crystals allow with the difference between the two mixed elements held as given. A relaxation has settled once its forces are under 0.12 eV/Å and the next step promises under 0.03 eV, or once they are under 0.35 eV/Å and two steps have gained under 0.03 eV.", "check_against_measurements": {"summary": "This method failed its comparison with measurements on such contacts. Against 47 published barriers of cleanly laid contacts on III–V crystals, nearly all pure metals and two on an antimony-covered face, it was 0.30 eV off (root mean square), and 0.19 eV too low on average. The difference between two contacts on one crystal was 0.22 eV off, which is worse than the 0.17 eV of predicting none, though the difference between two semiconductors under one metal did beat that. These compounds, the ordered alloys and interface energies are unchecked. So these values are this method's, and aren't known to be a real contact's.", "properties": {}}, "notes": ["arsenic's chemical potential is against its layers as r²SCAN relaxed them, which lie much further apart than in grey arsenic", "every interface is clean and at 0 K; the search lets the outer 3 to 4 Å of each crystal mix, which for a reactive metal can take up most or all of the contact, as that may be only 11 Å thick", "the search is short and can miss the lowest arrangement, and the barriers have no image lowering or band bending", "the k-mesh is shifted to leave out the zone's centre, so states at a band's very edge aren't sampled; a negative barrier means that the Fermi level lies in the band, and its size is rough", "VASP supplied the band edges' small steps from the k-mesh to the true extrema, and the spin–orbit shift", "the two mixed elements' chemical potentials differ as the energies of formation of AlAs and GaAs do, or as nearly as the contact allows", "AlGaAs₂ is an ordered crystal, which stands for the alloy with equal parts", "a parent compound's calculated gap is 0.2 to 0.4 eV too narrow, so this crystal's is probably narrower than the real alloy's"], "caution": "Some of these results are doubtful; see the notes after them.", "electron_barrier_eV": 1.03, "hole_barrier_eV": 0.71, "hse06_band_gap_eV": 1.74, "interface_energy_J_per_m2": 1.05, "interface_energy_with_no_reservoir_J_per_m2": 1.28, "values_are": "means over the cells", "cells_without_a_result": 0, "barrier_standard_error_eV": 0.11, "barrier_standard_error_is": "from these cells' scatter", "chemical_potentials_against_the_elements_eV": {"Al": -0.79, "Ga": -0.45, "As": -0.45, "V": -0.45, "Ni": -0.15}, "cells": [{"contact_face": "(101)", "contact_strains_percent": [1.1, -1.4], "area_angstrom2": 96.7, "formula": "Al26As48Ga24Ni98V28", "electron_barrier_eV": 0.92, "hole_barrier_eV": 0.82, "interface_energy_J_per_m2": 1.05, "rough_electron_barriers_at_the_semiconductors_upper_and_lower_faces_from_the_field_in_its_middle_eV": [0.81, 1.02], "k_mesh": [4, 2, 1], "largest_force_eV_per_angstrom": 0.065, "relaxation_settled": true, "thickest_mixed_layer_angstrom": 0.0, "contact_atoms": 126, "contact_atoms_over_3.6_angstrom_from_the_semiconductors": 70, "structure_from_the_learned_potential": {"lattice_angstrom": [[-8.029, 0.0, 0.0], [-4.015, -12.044, 0.0], [-2.782, 2.931, 36.554]], "species": ["Ni", "Ni", "Ni", "Ni", "Ni", "Ni", "Ni", "V", "V", "V", "V", "V", "V", "V", "Ni", "Ni", "Ni", "Ni", "Ni", "Ni", "Ni", "Ni", "Ni", "Ni", "Ni", "Ni", "Ni", "Ni", "Ni", "Ni", "Ni", "Ni", "Ni", "Ni", "Ni", "As", "Al", "Al", "Al", "Al", "Al", "Al", "As", "As", "As", "As", "As", "As", "Ga", "Ga", "Ga", "Ga", "Ga", "Ga", "As", "As", "As", "As", "As", "As", "Al", "Al", "Al", "Al", "Al", "Al", "As", "As", "As", "As", "As", "As", "Ga", "Ga", "Ga", "Ga", "Ga", "Ga", "As", "As", "As", "As", "As", "As", "Al", "Al", "Al", "Al", "Al", "Al", "As", "As", "As", "As", "As", "As", "Ga", "Ga", "Ga", "Ga", "Ga", "Ga", "As", "As", "As", "As", "As", "As", "Al", "Al", "Al", "Al", "Al", "Al", "As", "As", "As", "As", "As", "As", "Ga", "Ga", "Ga", "Ga", "Ga", "Al", "As", "Al", "Ga", "As", "As", "As", "As", "Ni", "Ni", "Ni", "Ni", "Ni", "Ni", "Ni", "Ni", "Ni", "Ni", "Ni", "Ni", "Ni", "Ni", "V", "V", "V", "V", "V", "V", "V", "Ni", "Ni", "Ni", "Ni", "Ni", "Ni", "Ni", "Ni", "Ni", "Ni", "Ni", "Ni", "Ni", "Ni", "Ni", "Ni", "Ni", "Ni", "Ni", "Ni", "Ni", "V", "V", "V", "V", "V", "V", "V", "Ni", "Ni", "Ni", "Ni", "Ni", "Ni", "Ni", "Ni", "Ni", "Ni", "Ni", "Ni", "Ni", "Ni", "Ni", "Ni", "Ni", "Ni", "Ni", "Ni", "Ni", "V", "V", "V", "V", "V", "V", "V", "Ni", "Ni", "Ni", "Ni", "Ni", "Ni", "Ni", "Ni", "Ni", "Ni", "Ni", "Ni", "Ni", "Ni"], "cartesian_positions_angstrom": [[-5.917, -5.745, -14.008], [-5.918, -2.288, -14.008], [-1.914, -4.017, -14.007], [-9.949, -7.465, -13.99], [-1.919, -0.568, -13.992], [-9.938, -10.89, -13.978], [-5.924, -9.186, -13.979], [-7.56, -7.477, -13.178], [-7.56, -0.556, -13.179], [-7.574, -4.017, -13.189], [-3.519, -2.284, -13.166], [-3.519, -5.75, -13.164], [-3.533, -9.192, -13.134], [-7.547, -10.884, -13.133], [-5.105, -4.018, -12.491], [-1.146, -2.288, -12.438], [-9.175, -5.746, -12.437], [-5.135, -0.568, -12.412], [-5.136, -7.467, -12.411], [-9.167, -9.16, -12.391], [-5.152, -10.918, -12.392], [-6.817, -5.753, -11.695], [-6.818, -2.279, -11.695], [-10.82, -10.946, -11.618], [-6.805, -9.13, -11.616], [-2.722, -4.016, -11.63], [-2.782, -0.563, -11.614], [-2.782, -7.469, -11.613], [-8.371, -4.016, -10.835], [-4.4, -5.691, -10.795], [-4.397, -2.341, -10.796], [-4.424, -9.176, -10.765], [-8.438, -10.902, -10.764], [-0.394, -0.61, -10.765], [-8.422, -7.421, -10.764], [-5.946, -4.015, -10.323], [-5.921, -7.357, -10.048], [-5.924, -0.674, -10.047], [-10.0, -9.245, -10.035], [-5.985, -10.833, -10.038], [-1.992, -5.754, -10.029], [-1.991, -2.278, -10.03], [-7.882, -6.267, -8.653], [-7.884, -1.76, -8.653], [-3.954, -9.897, -8.538], [-7.966, -10.176, -8.538], [-3.95, -6.01, -8.491], [-3.946, -2.017, -8.491], [-7.982, -4.012, -7.3], [-8.06, -8.116, -7.073], [-4.043, -11.954, -7.073], [-4.048, -4.013, -7.08], [-4.035, -7.989, -7.041], [-4.035, -0.037, -7.041], [-10.048, -8.042, -5.645], [-1.961, -4.014, -5.75], [-6.047, -8.034, -5.648], [-6.062, -4.015, -5.701], [-10.06, -12.04, -5.647], [-6.033, -12.031, -5.646], [-10.037, -10.037, -4.256], [-2.007, -6.022, -4.256], [-6.022, -10.037, -4.256], [-6.022, -6.022, -4.256], [-6.022, -2.007, -4.256], [-2.007, -2.007, -4.256], [-8.029, -10.037, -2.844], [-8.029, -6.022, -2.844], [-4.015, -10.037, -2.844], [-4.015, -6.022, -2.844], [-4.015, -2.007, -2.844], [-8.029, -2.007, -2.844], [-8.029, -8.029, -1.422], [-8.029, -4.015, -1.422], [-4.015, -8.029, -1.422], [-4.015, -4.015, -1.422], [-8.029, -12.044, -1.422], [0.0, 0.0, -1.422], [-10.037, -8.029, 0.0], [-2.007, -4.015, 0.0], [-6.022, -8.029, 0.0], [-6.022, -4.015, 0.0], [-10.037, -12.044, 0.0], [-6.022, -12.044, 0.0], [-10.037, -10.037, 1.411], [-2.007, -6.022, 1.411], [-6.022, -10.037, 1.411], [-6.022, -6.022, 1.411], [-6.022, -2.007, 1.411], [-2.007, -2.007, 1.411], [-8.029, -10.037, 2.822], [-8.029, -6.022, 2.822], [-4.015, -10.037, 2.822], [-4.015, -6.022, 2.822], [-4.015, -2.007, 2.822], [-8.029, -2.007, 2.822], [-8.029, -8.029, 4.245], [-8.029, -4.015, 4.245], [-4.015, -8.029, 4.245], [-4.015, -4.015, 4.245], [-8.029, -12.044, 4.245], [0.0, 0.0, 4.245], [-10.015, -8.034, 5.675], [-1.992, -4.018, 5.67], [-6.049, -8.032, 5.694], [-6.037, -4.024, 5.691], [-10.023, -12.046, 5.674], [-6.03, -12.042, 5.688], [-1.999, -2.015, 7.068], [-6.015, -2.006, 7.072], [-10.01, -6.024, 7.069], [-9.992, -10.041, 7.077], [-6.097, -6.03, 7.106], [-6.074, -10.037, 7.105], [-4.023, -6.096, 8.416], [-4.004, -9.985, 8.428], [-4.004, -2.116, 8.482], [-8.023, -1.926, 8.491], [-8.05, -10.042, 8.622], [-8.082, -6.035, 8.642], [-3.907, -4.162, 9.892], [-11.95, -11.925, 9.902], [-3.715, -8.037, 9.911], [-3.992, -0.142, 9.95], [-8.036, -3.887, 9.989], [-8.247, -8.047, 10.261], [-5.927, -7.976, 11.537], [-10.085, -6.31, 11.558], [-10.054, -9.606, 11.572], [-5.99, -1.007, 11.565], [-5.953, -4.507, 11.568], [-5.962, -11.432, 11.574], [-1.986, -2.879, 11.576], [-7.651, -6.311, 12.242], [-11.662, -11.428, 12.241], [-3.628, -4.513, 12.241], [-3.632, -1.02, 12.243], [-7.652, -2.875, 12.25], [-7.645, -9.623, 12.27], [-3.676, -7.965, 12.325], [-5.308, -6.23, 13.119], [-5.303, -2.773, 13.12], [-5.306, -9.709, 13.129], [-1.287, -1.119, 13.132], [-9.317, -4.579, 13.15], [-9.32, -11.368, 13.156], [-9.312, -7.942, 13.186], [-6.957, -7.963, 13.965], [-6.961, -4.539, 13.968], [-6.953, -1.091, 13.97], [-6.96, -11.401, 13.974], [-2.937, -2.804, 13.976], [-10.971, -9.689, 13.996], [-2.945, -6.248, 14.007], [-4.524, -4.516, 14.697], [-4.521, -11.418, 14.701], [-4.519, -1.085, 14.707], [-8.536, -2.811, 14.709], [-4.535, -7.969, 14.719], [-8.538, -9.689, 14.726], [-8.536, -6.24, 14.732], [-6.149, -2.806, 15.491], [-6.144, -6.241, 15.498], [-2.133, -1.085, 15.497], [-6.147, -9.691, 15.5], [-10.163, -11.415, 15.509], [-2.134, -4.517, 15.512], [-10.162, -7.968, 15.519], [-7.771, -7.967, 16.299], [-3.764, -9.692, 16.296], [-7.773, -11.412, 16.298], [-7.776, -1.087, 16.295], [-3.763, -2.805, 16.297], [-7.772, -4.523, 16.298], [-3.766, -6.242, 16.3], [-5.381, -7.968, 17.084], [-9.391, -9.689, 17.086], [-5.377, -11.412, 17.081], [-5.377, -1.088, 17.079], [-1.362, -2.805, 17.083], [-5.379, -4.524, 17.08], [-9.391, -6.246, 17.088], [-6.997, -6.246, 17.862], [-2.986, -7.967, 17.865], [-6.997, -9.689, 17.863], [-11.012, -11.41, 17.863], [-2.981, -1.087, 17.864], [-6.995, -2.807, 17.861], [-2.984, -4.527, 17.866], [-8.629, -7.965, 18.653], [-4.614, -9.686, 18.65], [-8.627, -11.406, 18.651], [-0.597, -1.085, 18.652], [-4.612, -2.807, 18.651], [-8.628, -4.527, 18.652], [-4.616, -6.246, 18.653], [-6.239, -7.965, 19.436], [-10.252, -9.684, 19.437], [-6.235, -11.406, 19.436], [-6.231, -1.086, 19.43], [-2.221, -2.809, 19.437], [-6.236, -4.53, 19.436], [-2.224, -6.249, 19.438], [-3.844, -7.967, 20.231], [-7.857, -9.682, 20.227], [-3.839, -11.405, 20.228], [-3.84, -1.086, 20.224], [-7.853, -2.811, 20.227], [-3.843, -4.534, 20.229], [-7.858, -6.248, 20.229], [-5.466, -6.25, 21.009], [-9.48, -7.965, 21.009], [-5.464, -9.68, 21.004], [-9.477, -11.403, 20.998], [-1.45, -1.086, 21.002], [-5.462, -2.814, 20.999], [-9.479, -4.536, 21.004], [-7.094, -7.96, 21.801], [-11.107, -9.677, 21.797], [-7.093, -11.401, 21.79], [-7.08, -1.085, 21.767], [-3.078, -2.813, 21.791], [-7.092, -4.536, 21.797], [-3.079, -6.253, 21.802]]}, "structure_relaxed_in_r2scan": {"lattice_angstrom": [[-8.029, 0.0, 0.0], [-4.015, -12.044, 0.0], [-2.745, 2.93, 36.571]], "species": ["Ni", "Ni", "Ni", "Ni", "Ni", "Ni", "Ni", "V", "V", "V", "V", "V", "V", "V", "Ni", "Ni", "Ni", "Ni", "Ni", "Ni", "Ni", "Ni", "Ni", "Ni", "Ni", "Ni", "Ni", "Ni", "Ni", "Ni", "Ni", "Ni", "Ni", "Ni", "Ni", "As", "Al", "Al", "Al", "Al", "Al", "Al", "As", "As", "As", "As", "As", "As", "Ga", "Ga", "Ga", "Ga", "Ga", "Ga", "As", "As", "As", "As", "As", "As", "Al", "Al", "Al", "Al", "Al", "Al", "As", "As", "As", "As", "As", "As", "Ga", "Ga", "Ga", "Ga", "Ga", "Ga", "As", "As", "As", "As", "As", "As", "Al", "Al", "Al", "Al", "Al", "Al", "As", "As", "As", "As", "As", "As", "Ga", "Ga", "Ga", "Ga", "Ga", "Ga", "As", "As", "As", "As", "As", "As", "Al", "Al", "Al", "Al", "Al", "Al", "As", "As", "As", "As", "As", "As", "Ga", "Ga", "Ga", "Ga", "Ga", "Al", "As", "Al", "Ga", "As", "As", "As", "As", "Ni", "Ni", "Ni", "Ni", "Ni", "Ni", "Ni", "Ni", "Ni", "Ni", "Ni", "Ni", "Ni", "Ni", "V", "V", "V", "V", "V", "V", "V", "Ni", "Ni", "Ni", "Ni", "Ni", "Ni", "Ni", "Ni", "Ni", "Ni", "Ni", "Ni", "Ni", "Ni", "Ni", "Ni", "Ni", "Ni", "Ni", "Ni", "Ni", "V", "V", "V", "V", "V", "V", "V", "Ni", "Ni", "Ni", "Ni", "Ni", "Ni", "Ni", "Ni", "Ni", "Ni", "Ni", "Ni", "Ni", "Ni", "Ni", "Ni", "Ni", "Ni", "Ni", "Ni", "Ni", "V", "V", "V", "V", "V", "V", "V", "Ni", "Ni", "Ni", "Ni", "Ni", "Ni", "Ni", "Ni", "Ni", "Ni", "Ni", "Ni", "Ni", "Ni"], "cartesian_positions_angstrom": [[-5.928, -5.745, -14.003], [-5.928, -2.287, -14.003], [-1.93, -4.016, -14.007], [-9.958, -7.463, -13.987], [-1.929, -0.571, -13.987], [-9.954, -10.888, -13.974], [-5.939, -9.188, -13.974], [-7.555, -7.483, -13.186], [-7.556, -0.55, -13.187], [-7.575, -4.018, -13.204], [-3.514, -2.284, -13.17], [-3.514, -5.75, -13.172], [-3.535, -9.185, -13.143], [-7.548, -10.891, -13.141], [-5.082, -4.015, -12.496], [-1.134, -2.303, -12.442], [-9.164, -5.731, -12.442], [-5.122, -0.564, -12.421], [-5.123, -7.469, -12.423], [-9.155, -9.148, -12.398], [-5.139, -10.929, -12.4], [-6.832, -5.758, -11.704], [-6.833, -2.271, -11.703], [-10.818, -10.943, -11.624], [-6.803, -9.133, -11.624], [-2.705, -4.017, -11.612], [-2.778, -0.563, -11.62], [-2.777, -7.471, -11.62], [-8.373, -4.018, -10.809], [-4.398, -5.687, -10.813], [-4.398, -2.345, -10.811], [-4.413, -9.181, -10.774], [-8.426, -10.896, -10.772], [-0.391, -0.614, -10.772], [-8.419, -7.419, -10.771], [-5.944, -4.015, -10.339], [-5.908, -7.375, -10.059], [-5.908, -0.656, -10.057], [-9.985, -9.233, -10.032], [-5.97, -10.844, -10.034], [-2.0, -5.769, -10.028], [-1.998, -2.266, -10.028], [-7.883, -6.289, -8.663], [-7.884, -1.738, -8.662], [-3.954, -9.878, -8.538], [-7.966, -10.195, -8.536], [-3.953, -6.016, -8.491], [-3.95, -2.014, -8.49], [-7.994, -4.013, -7.316], [-8.062, -8.128, -7.081], [-4.045, -11.944, -7.08], [-4.058, -4.015, -7.097], [-4.038, -7.992, -7.038], [-4.036, -0.037, -7.037], [-10.049, -8.039, -5.643], [-1.971, -4.015, -5.751], [-6.052, -8.034, -5.644], [-6.071, -4.014, -5.705], [-10.065, -12.039, -5.644], [-6.033, -12.034, -5.642], [-10.037, -10.037, -4.256], [-2.007, -6.022, -4.256], [-6.022, -10.037, -4.256], [-6.022, -6.022, -4.256], [-6.022, -2.007, -4.256], [-2.007, -2.007, -4.256], [-8.029, -10.037, -2.844], [-8.029, -6.022, -2.844], [-4.015, -10.037, -2.844], [-4.015, -6.022, -2.844], [-4.015, -2.007, -2.844], [-8.029, -2.007, -2.844], [-8.029, -8.029, -1.422], [-8.029, -4.015, -1.422], [-4.015, -8.029, -1.422], [-4.015, -4.015, -1.422], [-8.029, -12.044, -1.422], [0.0, 0.0, -1.422], [-10.037, -8.029, 0.0], [-2.007, -4.015, 0.0], [-6.022, -8.029, 0.0], [-6.022, -4.015, 0.0], [-10.037, -12.044, 0.0], [-6.022, -12.044, 0.0], [-10.037, -10.037, 1.411], [-2.007, -6.022, 1.411], [-6.022, -10.037, 1.411], [-6.022, -6.022, 1.411], [-6.022, -2.007, 1.411], [-2.007, -2.007, 1.411], [-8.029, -10.037, 2.822], [-8.029, -6.022, 2.822], [-4.015, -10.037, 2.822], [-4.015, -6.022, 2.822], [-4.015, -2.007, 2.822], [-8.029, -2.007, 2.822], [-8.029, -8.029, 4.245], [-8.029, -4.015, 4.245], [-4.015, -8.029, 4.245], [-4.015, -4.015, 4.245], [-8.029, -12.044, 4.245], [0.0, 0.0, 4.245], [-10.015, -8.032, 5.666], [-1.994, -4.023, 5.661], [-6.048, -8.033, 5.673], [-6.035, -4.024, 5.674], [-10.025, -12.04, 5.661], [-6.027, -12.044, 5.668], [-2.003, -2.018, 7.066], [-6.017, -2.003, 7.066], [-9.999, -6.023, 7.08], [-9.984, -10.04, 7.082], [-6.099, -6.03, 7.1], [-6.068, -10.041, 7.092], [-4.026, -6.097, 8.406], [-4.004, -9.966, 8.425], [-4.009, -2.113, 8.486], [-8.023, -1.917, 8.492], [-8.03, -10.035, 8.604], [-8.067, -6.034, 8.65], [-3.882, -4.167, 9.89], [-11.927, -11.909, 9.897], [-3.646, -8.024, 9.915], [-3.964, -0.12, 9.941], [-7.99, -3.885, 9.981], [-8.239, -8.066, 10.258], [-5.925, -7.978, 11.544], [-10.074, -6.335, 11.547], [-10.045, -9.587, 11.541], [-6.012, -0.998, 11.546], [-5.956, -4.509, 11.564], [-5.972, -11.431, 11.562], [-2.002, -2.89, 11.557], [-7.679, -6.359, 12.27], [-11.658, -11.403, 12.243], [-3.617, -4.538, 12.243], [-3.653, -1.015, 12.235], [-7.674, -2.89, 12.244], [-7.675, -9.577, 12.295], [-3.674, -7.959, 12.333], [-5.318, -6.229, 13.107], [-5.304, -2.775, 13.108], [-5.317, -9.706, 13.12], [-1.286, -1.114, 13.118], [-9.319, -4.59, 13.144], [-9.322, -11.364, 13.15], [-9.331, -7.944, 13.229], [-6.964, -7.962, 13.998], [-6.962, -4.54, 13.977], [-6.944, -1.096, 13.97], [-6.959, -11.399, 13.98], [-2.926, -2.795, 13.976], [-10.964, -9.689, 13.995], [-2.938, -6.248, 14.014], [-4.534, -4.521, 14.684], [-4.53, -11.413, 14.687], [-4.528, -1.088, 14.691], [-8.542, -2.807, 14.692], [-4.551, -7.967, 14.714], [-8.543, -9.694, 14.726], [-8.541, -6.237, 14.734], [-6.153, -2.807, 15.491], [-6.151, -6.238, 15.507], [-2.137, -1.086, 15.495], [-6.154, -9.696, 15.507], [-10.166, -11.418, 15.51], [-2.137, -4.513, 15.514], [-10.171, -7.969, 15.546], [-7.776, -7.967, 16.298], [-3.772, -9.693, 16.291], [-7.777, -11.416, 16.292], [-7.78, -1.088, 16.284], [-3.767, -2.805, 16.286], [-7.777, -4.519, 16.292], [-3.773, -6.242, 16.293], [-5.386, -7.969, 17.097], [-9.399, -9.692, 17.101], [-5.382, -11.412, 17.091], [-5.382, -1.09, 17.088], [-1.367, -2.8, 17.091], [-5.386, -4.52, 17.09], [-9.399, -6.24, 17.102], [-7.002, -6.243, 17.862], [-2.995, -7.967, 17.866], [-7.002, -9.69, 17.863], [-11.018, -11.412, 17.859], [-2.986, -1.088, 17.858], [-7.001, -2.804, 17.857], [-2.99, -4.524, 17.861], [-8.634, -7.966, 18.65], [-4.616, -9.689, 18.647], [-8.631, -11.408, 18.647], [-0.598, -1.087, 18.647], [-4.614, -2.807, 18.647], [-8.632, -4.526, 18.646], [-4.62, -6.246, 18.65], [-6.241, -7.966, 19.44], [-10.254, -9.686, 19.441], [-6.234, -11.408, 19.439], [-6.23, -1.087, 19.435], [-2.219, -2.809, 19.44], [-6.237, -4.528, 19.439], [-2.227, -6.248, 19.44], [-3.839, -7.965, 20.238], [-7.852, -9.686, 20.232], [-3.83, -11.406, 20.237], [-3.832, -1.086, 20.227], [-7.845, -2.811, 20.237], [-3.836, -4.532, 20.233], [-7.852, -6.25, 20.235], [-5.452, -6.251, 21.009], [-9.466, -7.965, 21.01], [-5.451, -9.68, 21.004], [-9.464, -11.4, 21.003], [-1.437, -1.086, 21.005], [-5.449, -2.816, 21.002], [-9.465, -4.537, 21.005], [-7.08, -7.961, 21.804], [-11.096, -9.675, 21.802], [-7.077, -11.403, 21.791], [-7.067, -1.085, 21.768], [-3.062, -2.813, 21.79], [-7.079, -4.539, 21.802], [-3.066, -6.253, 21.802]]}}, {"contact_face": "(001)", "contact_strains_percent": [2.9, 2.9], "area_angstrom2": 64.5, "formula": "Al16As33Ga17Ni72V20", "electron_barrier_eV": 1.14, "hole_barrier_eV": 0.6, "interface_energy_J_per_m2": 1.05, "k_mesh": [4, 4, 1], "largest_force_eV_per_angstrom": 0.05, "relaxation_settled": true, "thickest_mixed_layer_angstrom": 0.5, "contact_atoms": 92, "contact_atoms_over_3.6_angstrom_from_the_semiconductors": 60, "structure_from_the_learned_potential": {"lattice_angstrom": [[8.029, 0.0, 0.0], [0.0, 8.029, 0.0], [-2.52, -3.236, 38.614]], "species": ["V", "Ni", "Ni", "V", "V", "Ni", "V", "V", "Ni", "Ni", "Ni", "Ni", "Ni", "Ni", "Ni", "Ni", "Ni", "Ni", "Ni", "Ni", "As", "As", "Al", "Ga", "Ni", "Al", "Al", "Al", "As", "As", "As", "As", "Ga", "Ga", "Ga", "Ga", "As", "As", "As", "As", "Al", "Al", "Al", "Al", "As", "As", "As", "As", "Ga", "Ga", "Ga", "Ga", "As", "As", "As", "As", "Al", "Al", "Al", "Al", "As", "As", "As", "As", "Ga", "Ga", "Ga", "Ga", "As", "As", "As", "As", "Al", "Al", "Al", "Al", "As", "As", "As", "As", "Ga", "Ga", "Ni", "Ga", "Ga", "As", "As", "As", "Ni", "Ni", "Ni", "Ni", "Ni", "Ni", "Ni", "Ni", "Ni", "Ni", "V", "Ni", "Ni", "V", "V", "V", "Ni", "V", "Ni", "Ni", "Ni", "Ni", "Ni", "Ni", "Ni", "Ni", "Ni", "Ni", "Ni", "Ni", "V", "V", "V", "V", "V", "Ni", "Ni", "Ni", "Ni", "Ni", "Ni", "Ni", "Ni", "Ni", "Ni", "Ni", "Ni", "Ni", "Ni", "Ni", "V", "V", "V", "V", "V", "Ni", "Ni", "Ni", "Ni", "Ni", "Ni", "Ni", "Ni", "Ni", "Ni", "Ni", "Ni", "Ni", "Ni", "Ni"], "cartesian_positions_angstrom": [[6.756, 2.457, -13.964], [5.955, 0.02, -13.946], [7.563, 4.848, -13.929], [0.38, 7.261, -13.937], [1.948, 4.065, -13.923], [4.374, 3.241, -13.9], [3.556, 0.81, -13.918], [5.177, 5.639, -13.915], [1.168, 1.606, -13.895], [2.768, 6.487, -13.87], [7.567, 0.833, -12.297], [2.758, 2.439, -12.265], [0.29, 3.239, -12.258], [6.795, 6.431, -12.262], [1.136, 5.659, -12.254], [5.189, 1.649, -12.228], [3.6, 4.869, -12.222], [5.964, 4.017, -12.18], [4.382, 7.232, -12.175], [1.938, 7.998, -12.024], [6.113, 0.036, -10.713], [2.005, 4.026, -10.695], [0.999, 1.618, -10.59], [3.533, 0.961, -10.537], [7.604, 4.803, -10.519], [5.342, 5.55, -10.384], [6.215, 2.698, -10.079], [1.861, 6.515, -10.03], [7.891, 6.048, -8.566], [3.853, 6.101, -8.524], [4.261, 2.083, -8.506], [0.005, 2.05, -8.448], [3.926, 4.097, -7.106], [4.11, 0.063, -7.096], [7.972, 0.017, -7.107], [0.045, 4.107, -7.088], [6.041, -0.009, -5.619], [6.003, 4.022, -5.711], [2.023, 0.004, -5.721], [1.996, 4.017, -5.632], [6.022, 6.022, -4.256], [6.022, 2.007, -4.256], [2.007, 6.022, -4.256], [2.007, 2.007, -4.256], [0.0, 6.022, -2.844], [0.0, 2.007, -2.844], [4.015, 6.022, -2.844], [4.015, 2.007, -2.844], [0.0, 0.0, -1.422], [0.0, 4.015, -1.422], [4.015, 0.0, -1.422], [4.015, 4.015, -1.422], [6.022, 0.0, 0.0], [6.022, 4.015, 0.0], [2.007, 0.0, 0.0], [2.007, 4.015, 0.0], [6.022, 6.022, 1.411], [6.022, 2.007, 1.411], [2.007, 6.022, 1.411], [2.007, 2.007, 1.411], [0.0, 6.022, 2.822], [0.0, 2.007, 2.822], [4.015, 6.022, 2.822], [4.015, 2.007, 2.822], [0.0, 0.0, 4.245], [0.0, 4.015, 4.245], [4.015, 0.0, 4.245], [4.015, 4.015, 4.245], [6.024, -0.009, 5.608], [6.018, 4.023, 5.679], [2.006, -0.003, 5.664], [2.011, 4.003, 5.754], [6.158, 1.976, 7.019], [5.926, 6.058, 7.062], [1.865, 6.072, 7.132], [2.091, 1.94, 7.164], [4.225, 1.474, 8.396], [7.854, 6.51, 8.443], [3.908, 6.01, 8.61], [0.055, 2.034, 8.625], [3.958, 3.676, 9.33], [7.82, 4.333, 9.412], [4.895, 1.657, 10.695], [7.379, 0.843, 10.8], [4.302, 7.261, 10.832], [5.888, 3.992, 11.056], [2.566, 2.453, 11.164], [1.151, 5.623, 11.193], [5.864, 0.001, 12.512], [0.232, 7.264, 12.538], [5.083, 5.633, 12.565], [3.425, 0.784, 12.58], [6.638, 2.396, 12.581], [0.986, 1.598, 12.589], [7.484, 4.817, 12.609], [2.721, 6.441, 12.603], [4.243, 3.231, 12.653], [1.858, 4.021, 12.722], [6.661, 6.45, 14.278], [7.452, 0.801, 14.27], [4.281, 7.235, 14.27], [5.057, 1.591, 14.297], [1.837, 0.007, 14.299], [0.21, 3.194, 14.321], [1.033, 5.661, 14.3], [3.482, 4.848, 14.331], [5.871, 4.028, 14.314], [2.649, 2.382, 14.32], [7.467, 4.828, 16.034], [4.26, 3.212, 16.034], [1.036, 1.604, 16.031], [5.862, 0.004, 16.033], [2.65, 6.436, 16.027], [5.068, 5.636, 16.037], [1.845, 4.021, 16.02], [6.658, 2.404, 16.037], [3.456, 0.797, 16.035], [0.234, 7.237, 16.032], [7.463, 0.806, 17.771], [4.255, 7.231, 17.771], [1.045, 5.627, 17.761], [5.861, 4.02, 17.765], [2.646, 2.413, 17.76], [6.667, 6.431, 17.771], [3.453, 4.825, 17.759], [0.241, 3.218, 17.761], [5.055, 1.609, 17.77], [1.846, 0.005, 17.766], [0.241, 7.231, 19.497], [5.056, 5.623, 19.498], [1.847, 4.02, 19.492], [6.662, 2.414, 19.496], [3.449, 0.807, 19.5], [5.86, 0.004, 19.502], [2.649, 6.427, 19.498], [7.467, 4.821, 19.496], [4.253, 3.217, 19.496], [1.042, 1.611, 19.494], [0.241, 3.214, 21.223], [5.058, 1.611, 21.228], [1.836, 0.006, 21.229], [6.666, 6.428, 21.227], [3.449, 4.822, 21.231], [7.469, 0.808, 21.23], [4.255, 7.231, 21.232], [1.042, 5.627, 21.226], [5.862, 4.019, 21.229], [2.645, 2.417, 21.225], [1.038, 1.614, 22.972], [5.868, 0.004, 22.966], [2.636, 6.423, 22.959], [7.472, 4.822, 22.959], [4.254, 3.215, 22.955], [6.674, 2.416, 22.966], [3.44, 0.812, 22.949], [0.239, 7.229, 22.977], [5.062, 5.625, 22.963], [1.836, 4.013, 22.96]]}, "structure_relaxed_in_r2scan": {"lattice_angstrom": [[8.029, 0.0, 0.0], [0.0, 8.029, 0.0], [-2.516, -3.238, 38.632]], "species": ["V", "Ni", "Ni", "V", "V", "Ni", "V", "V", "Ni", "Ni", "Ni", "Ni", "Ni", "Ni", "Ni", "Ni", "Ni", "Ni", "Ni", "Ni", "As", "As", "Al", "Ga", "Ni", "Al", "Al", "Al", "As", "As", "As", "As", "Ga", "Ga", "Ga", "Ga", "As", "As", "As", "As", "Al", "Al", "Al", "Al", "As", "As", "As", "As", "Ga", "Ga", "Ga", "Ga", "As", "As", "As", "As", "Al", "Al", "Al", "Al", "As", "As", "As", "As", "Ga", "Ga", "Ga", "Ga", "As", "As", "As", "As", "Al", "Al", "Al", "Al", "As", "As", "As", "As", "Ga", "Ga", "Ni", "Ga", "Ga", "As", "As", "As", "Ni", "Ni", "Ni", "Ni", "Ni", "Ni", "Ni", "Ni", "Ni", "Ni", "V", "Ni", "Ni", "V", "V", "V", "Ni", "V", "Ni", "Ni", "Ni", "Ni", "Ni", "Ni", "Ni", "Ni", "Ni", "Ni", "Ni", "Ni", "V", "V", "V", "V", "V", "Ni", "Ni", "Ni", "Ni", "Ni", "Ni", "Ni", "Ni", "Ni", "Ni", "Ni", "Ni", "Ni", "Ni", "Ni", "V", "V", "V", "V", "V", "Ni", "Ni", "Ni", "Ni", "Ni", "Ni", "Ni", "Ni", "Ni", "Ni", "Ni", "Ni", "Ni", "Ni", "Ni"], "cartesian_positions_angstrom": [[6.755, 2.472, -13.981], [5.953, 0.021, -13.944], [7.557, 4.85, -13.932], [0.375, 7.259, -13.962], [1.956, 4.068, -13.968], [4.37, 3.246, -13.895], [3.554, 0.824, -13.942], [5.166, 5.635, -13.936], [1.159, 1.595, -13.901], [2.775, 6.502, -13.874], [7.563, 0.818, -12.295], [2.748, 2.446, -12.285], [0.289, 3.229, -12.283], [6.785, 6.436, -12.271], [1.134, 5.662, -12.284], [5.204, 1.647, -12.243], [3.584, 4.895, -12.224], [5.958, 4.024, -12.193], [4.394, 7.262, -12.186], [1.929, 8.01, -12.038], [6.116, 0.038, -10.704], [1.985, 4.002, -10.639], [0.994, 1.633, -10.6], [3.539, 0.975, -10.557], [7.6, 4.788, -10.548], [5.348, 5.558, -10.392], [6.244, 2.702, -10.106], [1.865, 6.492, -10.061], [7.918, 6.021, -8.571], [3.851, 6.104, -8.532], [4.283, 2.068, -8.511], [0.008, 2.04, -8.443], [3.915, 4.085, -7.121], [4.112, 0.055, -7.086], [7.966, 0.001, -7.118], [0.051, 4.102, -7.08], [6.044, -0.011, -5.619], [5.995, 4.021, -5.719], [2.015, 0.003, -5.727], [2.0, 4.013, -5.627], [6.022, 6.022, -4.256], [6.022, 2.007, -4.256], [2.007, 6.022, -4.256], [2.007, 2.007, -4.256], [0.0, 6.022, -2.844], [0.0, 2.007, -2.844], [4.015, 6.022, -2.844], [4.015, 2.007, -2.844], [0.0, 0.0, -1.422], [0.0, 4.015, -1.422], [4.015, 0.0, -1.422], [4.015, 4.015, -1.422], [6.022, 0.0, 0.0], [6.022, 4.015, 0.0], [2.007, 0.0, 0.0], [2.007, 4.015, 0.0], [6.022, 6.022, 1.411], [6.022, 2.007, 1.411], [2.007, 6.022, 1.411], [2.007, 2.007, 1.411], [0.0, 6.022, 2.822], [0.0, 2.007, 2.822], [4.015, 6.022, 2.822], [4.015, 2.007, 2.822], [0.0, 0.0, 4.245], [0.0, 4.015, 4.245], [4.015, 0.0, 4.245], [4.015, 4.015, 4.245], [6.022, -0.001, 5.604], [6.019, 4.027, 5.668], [2.006, -0.001, 5.66], [2.011, 3.995, 5.732], [6.151, 1.986, 7.025], [5.928, 6.058, 7.057], [1.868, 6.056, 7.118], [2.09, 1.945, 7.161], [4.214, 1.484, 8.39], [7.864, 6.502, 8.422], [3.909, 6.02, 8.607], [0.056, 2.02, 8.624], [4.002, 3.688, 9.349], [7.814, 4.331, 9.423], [4.891, 1.606, 10.697], [7.367, 0.855, 10.823], [4.297, 7.252, 10.85], [5.892, 3.999, 11.071], [2.578, 2.425, 11.179], [1.146, 5.652, 11.207], [5.863, 0.005, 12.542], [0.238, 7.276, 12.556], [5.093, 5.632, 12.579], [3.427, 0.784, 12.618], [6.633, 2.411, 12.604], [0.989, 1.615, 12.612], [7.485, 4.832, 12.618], [2.716, 6.432, 12.624], [4.24, 3.237, 12.661], [1.853, 4.024, 12.7], [6.663, 6.454, 14.302], [7.45, 0.806, 14.277], [4.286, 7.232, 14.278], [5.057, 1.592, 14.323], [1.837, 0.011, 14.334], [0.219, 3.199, 14.343], [1.034, 5.664, 14.299], [3.473, 4.85, 14.348], [5.868, 4.031, 14.312], [2.651, 2.39, 14.32], [7.467, 4.831, 16.036], [4.259, 3.218, 16.035], [1.037, 1.607, 16.038], [5.863, 0.008, 16.042], [2.65, 6.44, 16.036], [5.069, 5.637, 16.04], [1.846, 4.027, 16.024], [6.658, 2.411, 16.039], [3.456, 0.798, 16.041], [0.231, 7.24, 16.044], [7.463, 0.81, 17.786], [4.256, 7.234, 17.784], [1.045, 5.631, 17.775], [5.862, 4.022, 17.779], [2.649, 2.417, 17.774], [6.665, 6.432, 17.771], [3.454, 4.826, 17.762], [0.242, 3.222, 17.761], [5.056, 1.612, 17.769], [1.846, 0.008, 17.767], [0.241, 7.235, 19.504], [5.058, 5.626, 19.506], [1.847, 4.024, 19.497], [6.665, 2.416, 19.503], [3.45, 0.811, 19.505], [5.861, 0.008, 19.509], [2.649, 6.43, 19.504], [7.467, 4.825, 19.503], [4.256, 3.218, 19.502], [1.042, 1.615, 19.5], [0.243, 3.217, 21.226], [5.06, 1.614, 21.233], [1.84, 0.01, 21.232], [6.666, 6.43, 21.234], [3.45, 4.824, 21.232], [7.47, 0.81, 21.244], [4.252, 7.234, 21.242], [1.041, 5.627, 21.237], [5.864, 4.023, 21.242], [2.649, 2.418, 21.232], [1.044, 1.621, 22.977], [5.864, 0.004, 22.972], [2.635, 6.422, 22.966], [7.476, 4.825, 22.966], [4.258, 3.223, 22.962], [6.673, 2.423, 22.97], [3.442, 0.814, 22.957], [0.241, 7.231, 22.979], [5.055, 5.629, 22.969], [1.844, 4.014, 22.964]]}}], "notes_on_the_results": {"notes": ["the search could add or remove atoms at the chemical potentials given, as if from a reservoir, and the interface energy includes what that gained; had the two crystals been their only source, with pure elements left over or the alloy's proportions shifted, the same cells would give 1.28 J/m², or less if those elements reacted in turn", "along (001) this ordered alloy is a stack of pure planes, and the search tried only three of each face's four endings, so which parent compound's layer meets the contact, and a surplus of up to a plane, may come from that limit or from only a slight preference"]}, "run_times": ["structure search with the learned potential PET-MAD, 2 runs (158 to 224 atoms): 1,000 to 1,482 s each on 16 vCPUs (AMD EPYC).", "r²SCAN relaxation in our DFT code (224 atoms): 322 s on 60 vCPUs (Intel Xeon).", "r²SCAN single point in our DFT code (224 atoms): 583 s on 60 vCPUs (AMD EPYC).", "r²SCAN relaxation in our DFT code (158 atoms): 194 s on 16 vCPUs (Intel Xeon).", "r²SCAN single point in our DFT code (158 atoms): 998 s on 16 vCPUs (Intel Xeon)."]}